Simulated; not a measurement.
{"formula": "Ca2Mg3", "space_group": "P4/mmm", "property": "relaxed structure and formation energy", "method": {"name": "r²SCAN", "program": "dft", "known_error": "On alloys and other crystals with few anions or none in our tests, it missed measured formation enthalpies by 0.05 eV per atom and volumes by 1.5% on average. Its competing phases and elements may have used any of our builds. Put on one zero, their energies agreed within 0.13 meV per atom in nine of ten, but about one magnetic run in fifty ended in another state."}, "notes": ["A learned potential took the relaxation's first steps, and DFT finished it. No distortion of lower symmetry was looked for, except any that an order of spins or orbitals brings, so the crystal may be unstable against one.", "The hull is built from a list of measured and predicted phases of these elements, in the same method. Most of those were relaxed by a learned potential and then loosely by DFT, which in a few left the potential's cell as it was.", "The states at the Fermi level are averaged over about 0.1 eV.", "A label such as Ca1 counts that element's sites, in the structure's order.", "The formation energy is relative to fcc Ca and hcp Mg.", "Our list of phases has no other structure of this formula, so none was compared."], "structure": {"cell": {"a": 3.846, "c": 19.932}, "sites": [["Ca", "2g", 0, 0, 0.1886], ["Ca", "2g", 0, 0, 0.3955], ["Mg", "1a", 0, 0, 0], ["Mg", "1d", 0.5, 0.5, 0.5], ["Mg", "2h", 0.5, 0.5, 0.0819], ["Mg", "2h", 0.5, 0.5, 0.2918]], "relaxed_in": "r²SCAN", "before_relaxation": {"source": "a calculated one from the Alexandria database", "space_group": "P4/mmm", "cell": {"a": 3.865, "c": 19.691}, "sites": [["Ca", "2g", 0, 0, 0.1882], ["Ca", "2g", 0, 0, 0.3959], ["Mg", "1a", 0, 0, 0], ["Mg", "1d", 0.5, 0.5, 0.5], ["Mg", "2h", 0.5, 0.5, 0.0826], ["Mg", "2h", 0.5, 0.5, 0.2914]]}}, "values": {"formation_energy_eV_per_atom": -0.053, "energy_above_hull_meV_per_atom": 65, "cohesive_energy_eV_per_atom": 1.91, "band_gap_eV": 0.0, "states_at_fermi_level_per_eV_per_atom": 0.68, "unenhanced_sommerfeld_coefficient_mJ_per_K2_per_mol_of_atoms": 1.61, "density_g_per_cm3": 1.72, "volume_Å3_per_atom": 29.48, "magnetic_order": "none", "dimensions_of_bonding": 3, "is_polar": false, "nearest_neighbours_Å": {"Mg–Mg": 3.17, "Ca–Mg": 3.41}, "neighbours": {"Ca1": "9 Mg (4 at 3.41, 4 at 3.45 and 1 at 3.76 Å) and 4 Ca at 3.85 Å", "Ca2": "8 Mg (4 at 3.42 and 4 at 3.43 Å) and 4 Ca at 3.85 Å", "Mg1": "8 Mg at 3.17 Å and 2 Ca at 3.76 Å", "Mg2": "8 Ca at 3.43 Å", "Mg3": "5 Mg (4 at 3.17 and 1 at 3.26 Å) and 4 Ca at 3.45 Å", "Mg4": "8 Ca (4 at 3.41 and 4 at 3.42 Å)"}, "lowest_mixture_of_other_formulas": [{"formula": "CaMg2", "space_group": "P6_3/mmc", "share_of_atoms": 0.9, "formation_energy_eV_per_atom": -0.131, "structure_is_from": "the Materials Project"}, {"formula": "Ca", "share_of_atoms": 0.1}], "energy_above_that_mixture_meV_per_atom": 65}, "notes_on_the_results": {"notes": ["The relaxed crystal is itself among the listed phases, one from Alexandria.", "No lower state came from starting with parallel or opposed spins."]}, "run_times": {"relaxation_and_ground_state": ["The learned potential PET-MAD, first guess at the structure, which DFT may not use (10 atoms): 18 s on 4 vCPUs (AMD EPYC).", "r²SCAN single point, 8 runs (10 atoms): from 11 s (128 k-points, light settings) to 20 s (128 k-points, spin-polarised, light settings) on 4 vCPUs (AMD EPYC), summing to 2.1 min.", "r²SCAN single point, 4 runs (20 atoms, spin-polarised, light settings): from 9 s (64 k-points) to 13 s (98 k-points) on 16 vCPUs (AMD EPYC), summing to 41 s.", "r²SCAN relaxation (10 atoms, 128 k-points, 5 steps): 8 s on 16 vCPUs (AMD EPYC).", "r²SCAN single point with band energies (10 atoms, 144 k-points, bands at 111 k-points): 9 s on 16 vCPUs (AMD EPYC).", "Together these used 25 vCPU-minutes."]}}